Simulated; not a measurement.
{"material": "amorphous SiO₂/largely crystalline HfO₂ with an oxide layer of 50% Ga and 50% Y", "family": "dipole layers between amorphous silica and largely crystalline hafnia", "design": {"dopant": "Ga", "codopant": "Y", "share": 50}, "added_cations_1e14_per_cm2": {"Ga": 3.63, "Y": 3.63}, "method": "Learned potentials made this structure. NEP89 quenched the two films, and PET-MAD relaxed them, and then, with every mass set to 25 u, melted the middle of the stack at 5000 K, held it at 3200 K for 4.5 ps, cooled it to 1400 K in 9 ps and then to 100 K, and relaxed it. r²SCAN at 500 eV (PAW, Γ point, dipole correction) then relaxed it for up to 12 steps, towards 0.12 eV/Å. Atoms tagged 0 stayed where the potentials put them, and those tagged 2 moved as one body. The undoped stacks' and crystalline oxides' values were calculated beforehand in the DFT code, with the same PAW files. A threshold shift is the vacuum step of a blank, which is the same stack with a layer of HfO₂, less this stack's.", "check_against_measurements": "This method missed its check: for six elements, differences between mean shifts were 0.32 V off, where 0.25 was allowed and predicting no change gives 0.44. That supports a large change's direction, and not its size. The other quantities are unchecked. No measured shift was compared for Ga. Measured with Y alone, in other stacks: −0.14 V for 0.1 nm of its oxide, and −0.22 V for 0.7 nm (Zheng et al., IEEE Transactions on Electron Devices, 2022).", "limits": "There is no silicon channel, gate metal or fixed charge, and the layer was put at the interface by hand. The potentials have no explicit long-range electrostatics. PET-MAD's energies favour large dipoles more than r²SCAN's do, so it probably exaggerates differences between layers. The slab's free faces can set its gap. The melt's height is fixed by an assumed volume for each oxide, which the added thickness mostly repeats.", "note": "This is one small glass. Its step scatters from glass to glass by 0.6 to 1.2 V, depending on the layer, so only the mean of many is a prediction. A state's shares are as the DFT code divides it among the atoms, and another division would give other shares.", "zero_of_the_shifts": "The blank only adds HfO₂ to HfO₂, which should shift nothing, yet its vacuum step lies 0.26 ± 0.05 V from that of the stack with no layer, for an unknown cause. So the zero of these shifts is unsure by about that much, and those from the blank were mostly more negative than the measured ones. This layer's mean shift is negative from the blank and positive from the stack with no layer, so the calculation doesn't show which way it moves a threshold.", "threshold_shift_of_all_cells_V": {"mean": -0.249, "standard_error": 0.071, "cells": 126, "mean_from_the_stack_with_no_layer": 0.009}, "r2SCAN": {"vacuum_step_hafnia_less_silica_eV": -1.416, "slab_gap_eV": 3.65, "highest_filled_state_shares": {"O": 0.95, "Si": 0.0, "Hf": 0.04, "Y": 0.01, "Ga": 0.0}, "lowest_empty_state_shares": {"O": 0.56, "Si": 0.04, "Hf": 0.06, "Y": 0.03, "Ga": 0.31}, "threshold_shift_V": -0.176, "largest_force_left_eV_per_angstrom": 0.059, "dopants": {"Ga": {"effective_coordination_number": 3.69, "oxygen_bond_angstrom": 1.827, "share_of_its_oxygens_on_Si": 0.64, "share_of_its_oxygens_on_Hf": 0.36}, "Y": {"effective_coordination_number": 4.99, "oxygen_bond_angstrom": 2.234, "share_of_its_oxygens_on_Si": 0.48, "share_of_its_oxygens_on_Hf": 0.57}}, "Si_O_Si_bridges": 39, "oxygens_on_one_Si": 18, "O_O_bonds": 0}, "structure_from_the_learned_potentials": {"cell_angstrom": [10.5, 10.5, 29.0], "elements": "O O O Si O Si O Si O O O Si Si O Si O Si O O Si O O O Si Si O O O Si Si O Si O Si O Si O Si O Si O O Si O Si O O O O Si O O O O O O O O O O Si O Si O Si O O O O O Si O O O O O Hf O Hf Hf Hf Hf O O O O Hf O O Hf O O Hf O O Hf O O Hf O O O Hf O O O O Hf O Hf Hf O O O Hf O Hf O Hf O Hf O O Hf O O O O O O O O O O Hf Hf O Hf O Hf O O Hf O Y O O O O Ga Y Ga O Y O Ga O O Ga O O O Y O", "tags": "00010110010111000001011011011100011010101001101101001010110000110101000111112111221121212222221222112111212122122211121211122221211211212212211211111111111111111111", "positions_angstrom": [[5.747, 2.725, 7.686], [1.735, 3.892, 5.717], [0.318, 4.396, 7.864], [6.251, 3.004, 9.199], [6.294, 5.914, 7.546], [4.004, 1.526, 16.44], [1.21, 3.57, 10.064], [0.259, 4.372, 6.236], [9.318, 0.576, 5.456], [3.485, 5.818, 12.125], [5.131, 6.697, 5.45], [1.565, 0.992, 13.142], [0.566, 4.896, 9.348], [10.059, 3.228, 11.981], [8.843, 1.992, 6.116], [10.344, 5.91, 5.833], [7.461, 5.685, 8.648], [9.013, 8.357, 6.095], [1.593, 8.544, 7.82], [6.653, 8.178, 10.777], [6.5, 4.325, 5.495], [5.464, 8.78, 9.902], [1.441, 1.438, 11.612], [5.953, 2.95, 6.097], [1.503, 7.876, 9.357], [2.837, 4.308, 14.206], [3.918, 0.04, 8.682], [9.689, 5.163, 10.225], [7.417, 2.906, 12.93], [4.138, 8.932, 9.023], [9.634, 3.344, 5.626], [9.035, 6.769, 6.297], [1.346, 0.962, 8.488], [9.445, 4.727, 11.79], [9.974, 3.278, 16.15], [6.416, 5.857, 5.917], [0.461, 8.252, 10.507], [2.049, 9.017, 6.337], [6.597, 1.536, 9.881], [10.226, 0.905, 8.519], [7.092, 6.692, 10.022], [4.352, 7.884, 7.789], [3.193, 3.701, 6.445], [1.476, 6.227, 9.252], [3.326, 5.78, 13.726], [0.735, 9.336, 5.48], [2.955, 8.349, 9.957], [5.101, 1.592, 15.283], [9.304, 1.963, 7.685], [6.808, 0.622, 11.24], [8.743, 6.346, 7.87], [9.842, 10.011, 7.792], [7.84, 4.366, 12.176], [4.4, 3.028, 5.532], [3.044, 1.298, 13.608], [3.531, 5.275, 6.926], [5.247, 3.859, 10.106], [1.546, 9.073, 16.224], [7.236, 1.981, 5.781], [2.794, 10.474, 6.444], [9.833, 9.723, 6.192], [7.792, 6.409, 5.342], [0.407, 2.401, 10.864], [7.828, 1.562, 12.116], [3.943, 6.858, 6.552], [9.922, 1.399, 10.034], [7.516, 4.09, 8.965], [5.783, 3.148, 12.938], [2.828, 7.73, 5.739], [3.059, 2.506, 7.567], [2.815, 0.906, 7.797], [7.483, 9.589, 11.021], [2.672, 2.89, 19.971], [10.277, 7.898, 14.639], [0.171, 5.061, 18.954], [0.592, 9.617, 18.682], [0.571, 5.632, 23.228], [2.232, 6.876, 14.247], [9.35, 3.747, 18.13], [0.475, 1.02, 19.575], [2.322, 8.296, 22.123], [7.57, 5.633, 23.228], [2.039, 7.176, 17.86], [2.532, 0.369, 19.38], [7.572, 6.885, 21.644], [4.465, 2.405, 17.747], [9.32, 8.296, 22.126], [9.198, 2.766, 19.995], [7.569, 4.161, 21.84], [5.818, 3.045, 22.13], [0.57, 9.411, 21.84], [9.319, 4.485, 23.655], [7.572, 0.38, 23.234], [7.568, 1.634, 21.652], [3.897, 10.49, 17.021], [0.571, 0.38, 23.234], [5.825, 9.733, 23.655], [2.32, 4.483, 23.657], [2.097, 4.265, 18.597], [7.961, 2.724, 14.412], [7.573, 9.414, 21.836], [5.787, 8.077, 20.079], [7.378, 6.921, 19.517], [10.076, 7.219, 17.439], [5.815, 1.677, 23.606], [0.659, 2.504, 18.326], [2.319, 6.925, 23.595], [0.647, 6.975, 19.435], [5.82, 6.928, 23.597], [4.069, 5.632, 23.226], [1.032, 6.972, 16.104], [4.067, 4.159, 21.837], [9.318, 9.732, 23.658], [9.322, 1.675, 23.606], [2.479, 9.227, 18.065], [9.272, 7.808, 19.944], [1.464, 3.406, 15.303], [2.318, 1.673, 23.608], [5.677, 9.293, 17.332], [5.818, 4.487, 23.652], [4.172, 1.479, 19.562], [7.286, 8.257, 17.891], [5.824, 2.759, 20.008], [2.318, 3.042, 22.132], [0.57, 6.884, 21.642], [4.071, 6.885, 21.642], [2.323, 9.73, 23.653], [9.042, 0.276, 19.221], [9.323, 6.926, 23.6], [5.905, 8.858, 15.352], [2.404, 8.192, 20.015], [0.57, 1.632, 21.65], [3.894, 5.072, 18.092], [2.298, 5.645, 20.008], [9.318, 3.045, 22.131], [4.027, 6.675, 19.502], [4.067, 1.634, 21.65], [5.823, 8.296, 22.123], [1.444, 4.969, 16.527], [4.073, 0.38, 23.233], [4.075, 9.412, 21.839], [7.631, 2.578, 17.875], [7.503, 1.48, 19.532], [0.57, 4.16, 21.84], [5.493, 5.146, 11.721], [7.941, 5.247, 18.322], [0.54, 1.868, 14.138], [6.223, 7.53, 12.251], [5.904, 0.283, 18.867], [9.338, 1.868, 15.165], [0.754, 7.623, 12.6], [0.292, 9.626, 14.983], [1.059, 9.949, 13.337], [9.246, 9.175, 17.668], [2.507, 2.098, 16.233], [4.823, 1.568, 13.451], [5.786, 5.634, 19.701], [4.875, 6.142, 14.258], [5.677, 7.754, 14.015], [5.495, 0.419, 12.183], [10.105, 5.816, 12.722], [9.464, 0.136, 15.79], [5.923, 4.139, 18.184], [4.312, 8.114, 17.957]]}, "structure_after_r2SCAN": {"cell_angstrom": [10.5, 10.5, 29.0], "elements": "O O O Si O Si O Si O O O Si Si O Si O Si O O Si O O O Si Si O O O Si Si O Si O Si O Si O Si O Si O O Si O Si O O O O Si O O O O O O O O O O Si O Si O Si O O O O O Si O O O O O Hf O Hf Hf Hf Hf O O O O Hf O O Hf O O Hf O O Hf O O Hf O O O Hf O O O O Hf O Hf Hf O O O Hf O Hf O Hf O Hf O O Hf O O O O O O O O O O Hf Hf O Hf O Hf O O Hf O Y O O O O Ga Y Ga O Y O Ga O O Ga O O O Y O", "tags": "00010110010111000001011011011100011010101001101101001010110000110101000111112111221121212222221222112111212122122211121211122221211211212212211211111111111111111111", "positions_angstrom": [[5.747, 2.725, 7.686], [1.735, 3.892, 5.717], [0.318, 4.396, 7.864], [6.327, 2.929, 9.179], [6.294, 5.914, 7.546], [4.7, 1.514, 16.297], [1.391, 3.574, 9.974], [0.259, 4.372, 6.236], [9.318, 0.576, 5.456], [3.894, 5.848, 11.888], [5.131, 6.697, 5.45], [1.952, 0.996, 12.965], [0.696, 4.897, 9.316], [10.367, 3.237, 11.98], [8.843, 1.992, 6.116], [10.344, 5.91, 5.833], [7.461, 5.685, 8.648], [9.013, 8.357, 6.095], [1.593, 8.544, 7.82], [6.764, 8.189, 10.704], [6.5, 4.325, 5.495], [5.511, 8.758, 9.896], [1.697, 1.416, 11.445], [5.953, 2.95, 6.097], [1.544, 7.876, 9.343], [3.172, 4.298, 13.889], [3.918, 0.04, 8.682], [9.857, 5.152, 10.235], [7.764, 2.835, 12.875], [4.171, 8.937, 9.031], [9.634, 3.344, 5.626], [9.035, 6.769, 6.297], [1.346, 0.962, 8.488], [9.711, 4.722, 11.804], [10.558, 3.36, 15.961], [6.416, 5.857, 5.917], [0.481, 8.221, 10.477], [2.049, 9.017, 6.337], [6.848, 1.47, 9.731], [10.226, 0.905, 8.519], [7.13, 6.656, 9.993], [4.352, 7.884, 7.789], [3.193, 3.701, 6.445], [1.591, 6.233, 9.2], [3.642, 5.791, 13.464], [0.735, 9.336, 5.48], [2.976, 8.382, 9.963], [5.686, 1.443, 15.054], [9.304, 1.963, 7.685], [7.083, 0.579, 11.09], [8.743, 6.346, 7.87], [9.842, 10.011, 7.792], [8.13, 4.322, 12.156], [4.4, 3.028, 5.532], [3.43, 1.323, 13.4], [3.531, 5.275, 6.926], [5.319, 3.64, 10.18], [2.259, 9.083, 16.034], [7.236, 1.981, 5.781], [2.794, 10.474, 6.444], [9.833, 9.723, 6.192], [7.792, 6.409, 5.342], [0.615, 2.402, 10.794], [8.092, 1.503, 12.0], [3.943, 6.858, 6.552], [10.014, 1.45, 10.037], [7.516, 4.09, 8.965], [6.143, 3.104, 12.898], [2.828, 7.73, 5.739], [3.059, 2.506, 7.567], [2.815, 0.906, 7.797], [7.697, 9.546, 10.784], [3.443, 2.907, 19.773], [10.738, 8.002, 14.7], [0.955, 5.067, 18.815], [1.353, 9.689, 18.487], [1.372, 5.658, 23.043], [2.523, 6.855, 13.975], [10.115, 3.79, 17.975], [1.257, 1.077, 19.383], [3.123, 8.322, 21.938], [8.37, 5.658, 23.043], [2.748, 7.192, 17.654], [3.296, 0.385, 19.249], [8.372, 6.911, 21.46], [5.228, 2.424, 17.552], [10.121, 8.322, 21.941], [10.003, 2.792, 19.812], [8.369, 4.187, 21.656], [6.618, 3.071, 21.945], [1.37, 9.437, 21.656], [10.119, 4.51, 23.47], [8.372, 0.406, 23.049], [8.369, 1.66, 21.468], [4.626, 10.505, 16.95], [1.371, 0.405, 23.05], [6.625, 9.759, 23.471], [3.121, 4.508, 23.473], [2.881, 4.295, 18.404], [8.416, 2.642, 14.311], [8.374, 9.439, 21.652], [6.586, 8.111, 19.88], [8.167, 6.932, 19.345], [10.782, 7.206, 17.373], [6.616, 1.703, 23.422], [1.425, 2.526, 18.078], [3.119, 6.951, 23.411], [1.414, 6.974, 19.282], [6.621, 6.954, 23.413], [4.87, 5.658, 23.041], [1.655, 6.982, 15.98], [4.867, 4.185, 21.653], [10.119, 9.757, 23.474], [10.122, 1.701, 23.422], [3.206, 9.238, 17.9], [10.05, 7.859, 19.782], [2.05, 3.353, 15.182], [3.118, 1.698, 23.424], [6.412, 9.27, 17.24], [6.618, 4.513, 23.467], [4.942, 1.484, 19.38], [8.038, 8.231, 17.7], [6.599, 2.778, 19.829], [3.119, 3.068, 21.948], [1.37, 6.91, 21.458], [4.871, 6.911, 21.458], [3.123, 9.756, 23.469], [9.816, 0.304, 19.091], [10.123, 6.952, 23.415], [6.459, 8.79, 15.261], [3.174, 8.202, 19.823], [1.37, 1.658, 21.466], [4.673, 5.102, 17.909], [3.09, 5.658, 19.825], [10.119, 3.07, 21.947], [4.815, 6.677, 19.34], [4.868, 1.659, 21.466], [6.624, 8.322, 21.939], [2.129, 4.955, 16.369], [4.873, 0.406, 23.049], [4.875, 9.438, 21.655], [8.408, 2.598, 17.703], [8.281, 1.508, 19.361], [1.371, 4.185, 21.656], [5.84, 5.058, 11.616], [8.71, 5.26, 18.18], [1.01, 1.863, 14.032], [6.499, 7.575, 12.202], [6.689, 0.314, 18.708], [9.85, 1.91, 15.082], [0.906, 7.676, 12.562], [0.909, 9.701, 14.932], [1.476, 9.95, 13.193], [9.977, 9.194, 17.558], [3.224, 2.11, 16.061], [5.204, 1.513, 13.284], [6.571, 5.652, 19.542], [5.131, 6.159, 14.136], [6.012, 7.729, 13.957], [5.779, 0.341, 12.016], [10.311, 5.848, 12.732], [10.093, 0.208, 15.767], [6.695, 4.158, 18.021], [5.037, 8.1, 17.812]]}, "run_times": ["melt and quench of 2 cells with the learned potential PET-MAD, 64 runs (164 atoms): 1,965 to 5,488 s each on 4 vCPUs (AMD EPYC, Intel Xeon).", "r²SCAN relaxation, 127 runs (164 atoms): 103 to 983 s each on 16 vCPUs (AMD EPYC, Intel Xeon).", "HSE06 single point, 4 runs (164 atoms): 441 to 606 s each on 16 vCPUs (AMD EPYC)."]}